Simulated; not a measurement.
{"formula": "RbSrPO4", "space_group": "P2_1/m", "property": "band gap", "method": {"name": "HSE06, without phonons or spin–orbit coupling, but for the values that name the coupling", "program": "dft"}, "notes": ["HSE06's band edges were sought on its k-mesh, at points where the ground state's bands lie at or near their edges, and where its own levels pointed to a narrower gap. So a place that symmetry doesn't fix is usually taken from those bands, and is only rough.", "Coordinates of k are in the reciprocal axes of the conventional cell."], "caution": "The crystal's structure or ground state is in some doubt; see the notes after the results.", "values": {"band_gap_eV": 6.54, "gap_type": "indirect, but nearly direct", "valence_top_at": "near k = (0, 0.28, 0)", "conduction_bottom_at": "Γ", "least_direct_gap_eV": 6.56, "least_direct_gap_at": "Γ", "band_gap_with_spin_orbit_eV": 6.55}, "structure": {"cell": {"a": 5.831, "b": 5.672, "c": 7.573, "beta": 105.69}, "sites": [["Rb", "2e", 0.2055, 0.25, 0.4373], ["Sr", "2e", 0.2698, 0.25, 0.9556], ["P", "2e", 0.7206, 0.25, 0.8197], ["O", "2e", 0.8685, 0.25, 0.0243], ["O", "2e", 0.891, 0.25, 0.6959], ["O", "4f", 0.4442, 0.5311, 0.213]], "relaxed_in": "r²SCAN", "starting_structure": "a calculated one from the Alexandria database"}, "ground_state": {"method": "r²SCAN", "program": "dft", "energy_above_hull_meV_per_atom": 37, "band_gap_eV": 5.54, "magnetic_order": "none"}, "notes_on_the_results": {"notes": ["The gap with spin–orbit coupling is HSE06's, plus the 0.01 eV that the coupling adds to the gap in r²SCAN on this structure.", "The remaining notes are on the crystal's structure and ground state.", "The crystal lies 37 meV per atom above another structure of this formula, one built by analogy with a form of KSrPO₄, in space group Pnma."], "on_the_method": {"known_error": "In our tests on 19 crystals other than halides to which it gave over 6 eV, HSE06 missed the measured gap, mostly an edge of absorption, by 0.65 eV on average, and was usually too narrow."}}, "run_times": {"this_property": ["HSE06 single point with band energies (14 atoms, 24 k-points, bands at 6 k-points): 15 s on 16 vCPUs (Intel Xeon).", "r²SCAN+SOC single point with band energies (14 atoms, 36 k-points, with a search for the band edges over many further k-points): 18 s on 16 vCPUs (Intel Xeon).", "Together these used 8.8 vCPU-minutes.", "Of these, the runs added for a study of the band edges with spin–orbit coupling (methods run: r²SCAN+SOC) used 4.8 vCPU-minutes.", "A calculation may also rest on runs that weren't added for it."]}}